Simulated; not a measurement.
{"formula": "Ag2InGaTe4", "space_group": "I-4", "property": "second-order optical susceptibility", "method": {"name": "r²SCAN perturbation theory to third order, for the electrons at low frequency with the ions held, on the structure from r²SCAN+rVV10", "program": "The DFT code, with our own scripts for the figures over directions", "known_error": "The error of these figures isn't known, since our tests against measurement counted no such run."}, "notes": ["The response has local fields but no excitons, and keeps r²SCAN's own gap, which is about 0.7 eV on its k-mesh, though a mesh can miss the band edges.", "The values leave out spin–orbit coupling.", "The remaining notes are on the crystal's structure and ground state.", "r²SCAN+rVV10 puts Cu's and Ag's filled d levels too high, so such a compound's gap is typically 0.6 to 1.1 eV too narrow, and can close.", "With spin–orbit coupling a gap in r²SCAN+rVV10 is usually too narrow, so it needn't be nearer the real one than the gap without."], "caution": "Some of these results are doubtful; see the notes after them.", "values": {"powder_d_pm_per_V": null, "largest_d_with_pump_and_harmonic_polarised_alike_pm_per_V": null}, "structure": {"cell": {"a": 6.398, "c": 12.418}, "sites": [["Ag", "2a", 0, 0, 0], ["Ag", "2c", 0, 0.5, 0.25], ["In", "2b", 0, 0, 0.5], ["Ga", "2d", 0, 0.5, 0.75], ["Te", "8g", 0.2373, 0.2573, 0.8697]], "relaxed_in": "r²SCAN+rVV10", "starting_structure": "a calculated one from the Materials Project"}, "ground_state": {"method": "r²SCAN+rVV10", "program": "dft", "energy_above_hull_meV_per_atom": 2, "magnetic_order": "none"}, "notes_on_the_results": {"notes": ["This run failed a check, so its figures are only in these notes, as calculated, and aren't given as values. In r²SCAN+rVV10 the least direct gap is only 0.69 eV, under our limit of 0.7 eV, below which a response of third order depends strongly on the gap, and may not be converged.", "d = χ⁽²⁾/2 in pm/V, with x, y and z along a, b and c: d₁₄ = −175, d₃₁ = −26.5, and symmetry gives the rest.", "Kurtz and Perry's root mean square over orientations, as for a powder, is 150 pm/V. With the pump and its harmonic polarised alike, d reaches 205 pm/V, at θ = 55° from z and φ = 41° from x.", "The electrons' refractive index at low frequency is 3.124 for light polarised across c and 3.149 along it. Miller's ratio, the powder's d over the cube of the mean susceptibility of 8.81, is 0.219 pm/V. The run bounds its own numerical error at 0.35 pm/V in an entry of d."]}, "run_times": {"this_property": ["r²SCAN DFPT Raman tensors and χ⁽²⁾ with their ground state (8 atoms, 4×4×4 k-mesh, 7×7×7 k-mesh for the density and further k-points of its own for the field's response): 24 min on 16 vCPUs (AMD EPYC)."]}}